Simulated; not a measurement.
{"formula": "Ac3Zn2MnO9", "space_group": "P-3m1", "property": "magnetic ground state among collinear orders", "method": {"name": "r²SCAN+U (U = 1.7 eV on Mn)", "program": "dft", "known_error": "On oxides and halides with a U in our tests, it told rightly whether a magnet has a net moment or is an antiferromagnet in 158 of 184, missed measured ordered moments by 0.3 μB on average, and gave an order to 10 of 11 that really have none."}, "notes": ["The moments are spins alone, and a site's is that within a sphere whose radius is about 0.4 of its atom's shortest bond.", "A label such as O1 counts that element's sites, in the structure's order.", "The values with spin–orbit coupling rest on a further run, with no atom moved and the spins started along c. All the others leave it out."], "caution": "Some of these results are doubtful; see the notes after them.", "structure": {"cell": {"a": 5.578, "c": 6.872}, "sites": [["Zn", "2d", "1/3", "2/3", 0.3299], ["Mn", "1a", 0, 0, 0], ["Ac", "1b", 0, 0, 0.5], ["Ac", "2d", "1/3", "2/3", 0.8301], ["O", "3f", 0.5, 0, 0.5], ["O", "6i", 0.1606, 0.8394, 0.159]], "relaxed_in": "r²SCAN+U (U = 1.7 eV on Mn)", "starting_structure": "a calculated one from the Alexandria database"}, "values": {"magnetic_order": "ferromagnetic", "kind_of_order_is_decided_in_this_method": true, "net_moment_μB_per_formula_unit": 4.0, "magnetisation_T": 0.25, "site_moments_μB": {"Zn": 0.09, "Mn": 2.61, "O1": 0.21, "O2": 0.03}, "spin_polarisation_at_fermi_level_percent": -100, "whole_band_gap_of_the_insulating_spin_eV": 2.0, "with_spin_orbit": {"sizes_of_spin_moments_μB": {"Mn": 2.6, "O": {"from": 0.03, "to": 0.21}}, "net_spin_moment_μB_per_formula_unit": 4.0}, "without_it_on_the_same_k_points": {"sizes_of_spin_moments_μB": {"Mn": 2.61, "O": {"from": 0.03, "to": 0.21}}, "net_spin_moment_μB_per_formula_unit": 4.0}, "list_of_orders": [{"order": "parallel spins", "energy_meV_per_magnetic_atom": 0}, {"order": "spins opposed in 1/3 of the Mn–Mn pairs at 5.58 Å and none at 6.87 Å", "energy_meV_per_magnetic_atom": 41}, {"order": "spins opposed in 2/3 of the Mn–Mn pairs at 5.58 Å and all at 6.87 Å", "energy_meV_per_magnetic_atom": 59}, {"order": "spins opposed in 2/3 of the Mn–Mn pairs at 5.58 Å and none at 6.87 Å", "energy_meV_per_magnetic_atom": 81}]}, "ground_state": {"method": "r²SCAN+U", "program": "dft", "energy_above_hull_meV_per_atom": 35}, "notes_on_the_results": {"notes": ["By their coarse meshes of k-points, the list's energies can be several meV off.", "The polarisation is averaged over about 0.1 eV, and is negative since it favours the minority spin.", "This is the lowest state found from ten collinear starts. The list's distances and energies, per Mn, are from rougher runs with fewer k-points, on the structure relaxed from parallel spins. With the two compared states relaxed and with the full k-points, the best other state of short period (spins opposed in 2/3 of the pairs at 5.58 Å and all at 6.87 Å) lies 51 meV per Mn higher. An order that turns over less often, as with two layers up and two down, or unevenly, as with one spin in four, lies closer to parallel spins, at +37 meV per Mn with the full k-points, but isn't counted as the best other state. The list leaves out further states, from +88 up.", "The Mn ions lie on a symmetry axis and, by a rough count from the net moment, may have their d level partly filled, and no run started from a Jahn–Teller distortion that alternates from ion to ion. So r²SCAN+U could have missed a gap that needs such a distortion, or an order of the orbitals or charges.", "The electrons with a U may settle in several states, and this is the lowest that a search found in this cell.", "It is a half-metal, with its gap in the majority spin.", "The crystal comes out as a metal with its U, which suits insulators: a U favours moments, and an order of charges or orbitals that would open a gap can be missed."]}}